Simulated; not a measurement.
{"formula": "CsTcBr6", "space_group": "C2/m", "property": "Bader charges", "method": {"name": "r²SCAN+rVV10, with Bader's analysis of the density", "program": "our DFT code", "known_error": "In our tests on over 100 crystals, our DFT code's and VASP's mean charges of an element differed by 0.01 e in the median, and by about 0.3 e at most, in perchlorates, where our DFT code's match a calculation with all the electrons."}, "notes": ["Sites are numbered by element in the order of the structure's list, and are given only where an element's atoms differ by 0.05 e or more.", "A Bader charge is not an oxidation state: in a salt it's usually smaller, and in an alloy it also counts how the atoms share the space.", "Our own script averages the atoms' charges, and gives any maximum of the density on a bond between two like atoms of a non-metal or metalloid to those atoms.", "Electrons between the atoms, as in an electride, count as an atom's unless the density has a maximum there.", "The remaining notes are on the crystal's structure and ground state.", "Without a U, r²SCAN+rVV10 can turn an insulating oxide or halide with moments into a metal.", "r²SCAN+rVV10 can give a metal moments that are too large, or that the real one lacks, and can choose the wrong order."], "values": {"mean_charges_e": {"Cs": 0.86, "Tc": 1.44, "Br": -0.38}, "charges_of_unlike_sites_e": {"Br1": -0.31, "Br2": -0.42}, "mean_basin_volumes_Å3": {"Cs": 37.6, "Tc": 13.5, "Br": 34.5}}, "structure": {"cell": {"a": 10.857, "b": 6.996, "c": 8.914, "beta": 126.31}, "sites": [["Cs", "2a", 0, 0, 0], ["Tc", "2d", 0, 0.5, 0.5], ["Br", "4i", 0.2812, 0, 0.5212], ["Br", "8j", 0.1294, 0.2488, 0.7465]], "relaxed_in": "r²SCAN+rVV10", "starting_structure": "a calculated one from the Alexandria database"}, "ground_state": {"method": "r²SCAN+rVV10", "program": "our DFT code", "energy_above_hull_meV_per_atom": 97, "magnetic_order": "ferromagnetic"}, "notes_on_the_results": {"notes": ["The basins leave out 5% of the cell, where the density is under 0.001 electrons per bohr³."]}, "run_times": {"this_property": ["Our DFT code, r²SCAN+rVV10 single point with Bader charges (8 atoms, 384 k-points, spin-polarised): 24 s on 16 vCPUs (AMD EPYC)."]}}